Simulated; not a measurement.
{"formula": "Ba2TeSe2", "space_group": "I4/mmm", "property": "infrared spectrum", "method": {"name": "r²SCAN+rVV10, from the harmonic vibrations at Γ and the Born charges, with the response to a field in r²SCAN", "program": "dft", "known_error": "In our tests of r²SCAN on 200 measured infrared and Raman lines of 41 crystals, half of the frequencies were within 1.6% and nine in ten within 7%, soft ones worst, but no intensity was compared with a measurement."}, "notes": ["By symmetry, the optical modes are 2A1g + 2Eg, seen in Raman spectra alone; and 2A2u + 2Eu, seen in infrared spectra alone.", "Only a few kinds of bond are examined in naming a mode's motion, so it may also stretch others.", "The lines are at their harmonic, transverse frequencies. Stability away from Γ wasn't calculated. Intensities are areas, averaged over directions and for a mole of the formula as it's written. A relative one has the largest as 100, and is null where symmetry forbids the line. Brackets give the direction of the field that is absorbed. Only the main shares of the kinetic energy are given.", "The values leave out spin–orbit coupling.", "The remaining notes are on the crystal's structure and ground state.", "The gap in r²SCAN+rVV10 is typically 20 to 30% too narrow, by our tests."], "values": {"infrared_active_lines": 4, "strongest_line_cm-1": 116, "its_intensity_km_per_mol": 660, "total_intensity_km_per_mol": 1223, "highest_polar_longitudinal_frequency_cm-1": 190, "lines": [{"frequency_cm-1": 27, "symmetry": "Eg", "relative_intensity": null, "raman_active": true, "kinetic_energy": "Ba 63%, Se 37%"}, {"frequency_cm-1": 74, "symmetry": "Eu (⊥ c)", "relative_intensity": 17, "raman_active": false, "kinetic_energy": "Te 76%, Ba 20%", "motion": "bends TeSe₂ groups"}, {"frequency_cm-1": 82, "symmetry": "A2u (∥ c)", "relative_intensity": 11, "raman_active": false, "kinetic_energy": "Ba 48%, Te 39%"}, {"frequency_cm-1": 88, "symmetry": "A1g", "relative_intensity": null, "raman_active": true, "kinetic_energy": "Ba 100%"}, {"frequency_cm-1": 116, "symmetry": "A2u (∥ c)", "relative_intensity": 100, "raman_active": false, "kinetic_energy": "Se 59%, Te 38%", "motion": "stretches Te–Se antisymmetrically"}, {"frequency_cm-1": 121, "symmetry": "Eg", "relative_intensity": null, "raman_active": true, "kinetic_energy": "Se 63%, Ba 37%", "motion": "turns TeSe₂ groups"}, {"frequency_cm-1": 122, "symmetry": "Eu (⊥ c)", "relative_intensity": 57, "raman_active": false, "kinetic_energy": "Se 68%, Ba 31%"}, {"frequency_cm-1": 169, "symmetry": "A1g", "relative_intensity": null, "raman_active": true, "kinetic_energy": "Se 100%", "motion": "stretches Te–Se symmetrically"}]}, "structure": {"cell": {"a": 4.527, "c": 16.624}, "sites": [["Ba", "4e", 0, 0, 0.3676], ["Te", "2a", 0, 0, 0], ["Se", "4e", 0, 0, 0.1709]], "relaxed_in": "r²SCAN+rVV10", "starting_structure": "a calculated one from the Alexandria database"}, "ground_state": {"method": "r²SCAN+rVV10", "program": "dft", "energy_above_hull_meV_per_atom": 30, "magnetic_order": "none"}, "notes_on_the_results": {"notes": ["The Born charges, as means over directions and each element's atoms, are 2.83 for Ba, 0.05 for Te and −2.86 for Se. A line's dipole needn't follow from the mean Born charges, since their principal values run from −1.86 to 3.85 for Te and from −4.58 to −2.00 for Se."]}, "run_times": {"this_property": ["r²SCAN+rVV10 finite-difference Γ-point phonons with their ground state (5 atoms, 100 k-points): 19 s on 16 vCPUs (Intel Xeon).", "r²SCAN DFPT permittivity and Born charges with their ground state (5 atoms, 100 k-points, 600-point k-mesh for the density and further k-points of its own for the field's response): 64 s on 4 vCPUs (AMD EPYC).", "Together these used 9.3 vCPU-minutes."]}}